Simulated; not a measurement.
{"formula": "NiPd3Se4", "space_group": "P4_2/m", "property": "plasma frequency and Fermi velocity", "method": {"name": "r²SCAN", "program": "The DFT code and BoltzTraP2 26.3.1", "known_error": "In our tests on 28 metals, its plasma frequencies missed the measured ones by 13% in the median and were mostly too high, most of all in the magnets Fe and FeSn, at 1.7 and 2.6 times the measured."}, "notes": ["BoltzTraP2 interpolated the bands from 255 irreducible k-points. The sums over the Fermi surface are at 300 K, without spin–orbit coupling. The plasma frequency is Drude's, unscreened. All electrons are taken to have one mean free path λ, which isn't calculated. Correlations that make electrons heavier are left out."], "caution": "Some of these results are doubtful; see the notes after them.", "values": {"plasma_frequency_eV": 0.38, "rms_fermi_velocity_1e5_m_per_s": 1.8, "resistivity_times_mean_free_path_1e-16_ohm_m2": 708, "lowest_plasma_frequency_eV": 0.32, "highest_plasma_frequency_eV": 0.41, "resistivity_times_mean_free_path_along_best_axis_1e-16_ohm_m2": 660, "resistivity_times_mean_free_path_along_worst_axis_1e-16_ohm_m2": 831}, "structure": {"cell": {"a": 6.717, "c": 6.877}, "sites": [["Ni", "2c", 0, 0.5, 0], ["Pd", "2e", 0, 0, 0.25], ["Pd", "4j", 0.4596, 0.261, 0], ["Se", "8k", 0.181, 0.3195, 0.2244]], "relaxed_in": "r²SCAN", "starting_structure": "a calculated one, made by putting other elements into a structure from the Materials Project or the Crystallography Open Database and relaxing it with the learned potential PET-OMat"}, "ground_state": {"method": "r²SCAN", "program": "dft", "energy_above_hull_meV_per_atom": 5, "magnetic_order": "none"}, "notes_on_the_results": {"notes": ["The plasma frequency is 0.41 eV in the ab plane and 0.32 along c, with a root mean square of 0.38. On their own k-mesh, these sums have 0.033 states per eV and atom at the Fermi level.", "The resistivity times λ is 660 × 10⁻¹⁶ Ω m² in the ab plane and 831 along c, with a harmonic mean of 708.", "In this method it has few carriers, whose number rests on a slight overlap of the bands, so these figures are only rough.", "The remaining notes are on the crystal's structure and ground state.", "The ground state's bands, in r²SCAN, touch or overlap only slightly, and that functional can close a real gap."]}, "run_times": {"this_property": ["r²SCAN single point with band energies, 5 runs (16 atoms, 144 k-points): from 10 s (bands at 42 k-points) to 71 s (bands at 320 k-points) on 16 vCPUs, summing to 2.6 min.", "BoltzTraP2, band interpolation and Boltzmann transport, 3 runs (16 atoms): from 2 s (7 bands, 42 irreducible k-points) to 3 s (8 bands, 255 irreducible k-points) on 4 vCPUs (AMD EPYC), summing to 8 s.", "Together these used 43 vCPU-minutes."]}}